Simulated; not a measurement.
{"formula": "LaAgZnAs2", "space_group": "P3m1", "property": "elastic stiffness", "method": {"name": "r²SCAN, from the stresses under strains of about 1% with the atoms relaxed, at 0 K", "program": "dft", "known_error": "In our tests of r²SCAN on semiconductors and insulators without moments, the bulk modulus was typically 6% from the measured one (167 crystals), and the shear modulus 4%, mostly too high (57)."}, "notes": ["The constants are the independent ones, in Voigt's notation, with x along a and y in the plane of a and b.", "The first three moduli are a polycrystal's, as Hill's means of Reuss's and Voigt's bounds, and they give the sound speeds and the Debye temperature. The hydrostatic bulk modulus is a single crystal's, in the limit of zero pressure. The minimum conductivity is Cahill's estimate of what vibrations alone would carry in the same solid fully disordered, at high temperature, and isn't the crystal's.", "An elastically stable crystal can still have unstable vibrations."], "caution": "Some of these results are doubtful; see the notes after them.", "structure": {"cell": {"a": 4.334, "c": 7.013}, "sites": [["La", "1a", 0, 0, 0], ["Ag", "1b", "1/3", "2/3", 0.3516], ["Zn", "1c", "2/3", "1/3", 0.6082], ["As", "1b", "1/3", "2/3", 0.7359], ["As", "1c", "2/3", "1/3", 0.2401]], "relaxed_in": "r²SCAN", "starting_structure": "a calculated one from the Materials Project"}, "values": {"bulk_modulus_GPa": 73.8, "shear_modulus_GPa": 17.8, "young_modulus_GPa": 49.3, "poisson_ratio": 0.39, "elastically_stable": true, "elastic_constants_GPa": {"C11": 129, "C12": 45.5, "C13": 46.6, "C33": 128, "C44": 4.2, "C14": -2.0}, "density_g_per_cm3": 6.72, "hydrostatic_bulk_modulus_GPa": 73.8, "bulk_modulus_bounds_GPa": [73.8, 73.8], "shear_modulus_bounds_GPa": [9.0, 26.6], "universal_anisotropy_index": 9.8, "bulk_over_shear_modulus": 4.15, "young_moduli_along_x_y_z_GPa": [103, 103, 104], "linear_compressibilities_along_x_y_z_per_TPa": [4.53, 4.53, 4.5], "longitudinal_sound_speed_km_per_s": 3.81, "transverse_sound_speed_km_per_s": 1.63, "mean_sound_speed_km_per_s": 1.84, "debye_temperature_K": 193, "minimum_lattice_thermal_conductivity_W_per_m_K": 0.49}, "ground_state": {"method": "r²SCAN", "program": "dft", "energy_above_hull_meV_per_atom": 23, "magnetic_order": "none"}, "notes_on_the_results": {"notes": ["The crystal is so anisotropic that its polycrystal's shear modulus, and what follows from that, is only a rough guide.", "The remaining notes are on the crystal's structure and ground state.", "At its size, the gap in r²SCAN is typically 20 to 40% too narrow, by our tests, and can be under half the real one."]}, "run_times": {"this_property": ["r²SCAN relaxation in a fixed cell for the elastic constants, 4 runs (5 atoms, 450 k-points, 4 steps): 16 to 23 s each on 16 vCPUs (AMD EPYC), summing to 80 s.", "r²SCAN relaxation in a fixed cell for the elastic constants (5 atoms, 450 k-points, 2 steps): 19 s on 4 vCPUs (AMD EPYC).", "r²SCAN single point for the elastic constants (5 atoms, 450 k-points): 11 s on 4 vCPUs (AMD EPYC).", "Together these used 23 vCPU-minutes."]}}